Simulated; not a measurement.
{"formula": "SnS2", "space_group": "P-3m1", "property": "point defect", "of": {"defect": "interstitial H"}, "method": {"name": "HSE06 supercell at one k-point, with the atoms relaxed from where r²SCAN+rVV10 left them after a search in PBEsol, and corrected for its size, with r²SCAN+rVV10's changes of energy in a larger supercell of 108 atoms", "program": "VASP 6.6.1, with our DFT code for the band gap and the permittivities, and pydefect 0.10.1 for the correction", "known_error": "This sort of defect wasn't checked systematically, but donors' levels deeper than 0.1 eV were 0.3 eV from measured ones on average, and anion vacancies' 0.5 eV; those tests had no larger supercell and no relaxation in the hybrid."}, "notes": ["Charges from +1 to −1 were calculated, in a supercell of 54 atoms whose images lie 11.0 Å apart. There, at one mean-value k-point, away from Γ, VASP relaxed 13 defect structures with PBEsol, and then, with r²SCAN+rVV10, the best at each charge that the defect held. A relaxation stops, often at its first step in the second functional, once it is predicted to gain under 4 meV more in the first or 8 meV in the second, and that gain is counted. One that runs out of steps may have up to 50 meV left. The size correction (after Kumagai and Oba) uses a static permittivity of 5.6 to 17.0 by axis.", "Only the nearest neighbours are listed, so longer bonds may be left out.", "The remaining notes are on the crystal's structure and ground state.", "The gap in r²SCAN+rVV10 is typically 20 to 30% too narrow, by our tests."], "caution": "Some of these results are doubtful; see the notes after them.", "values": {"host_band_gap_eV": 2.4, "stable_charges": null, "transition_levels": [{"charges": "+1/-1", "above_valence_band_eV": null, "below_conduction_band_eV": null}]}, "structure": {"cell": {"a": 3.661, "c": 5.965}, "sites": [["Sn", "1a", 0, 0, 0], ["S", "2d", "1/3", "2/3", 0.2455]], "relaxed_in": "r²SCAN+rVV10", "starting_structure": "a calculated one from the Materials Project"}, "ground_state": {"method": "r²SCAN+rVV10", "program": "our DFT code", "energy_above_hull_meV_per_atom": 0, "magnetic_order": "none"}, "notes_on_the_results": {"notes": ["VASP then relaxed the perfect cell and four of the defect's structures in HSE06, on the same lattice but without dispersion forces. The perfect cell's atoms moved by up to 0.02 Å, which gained 0.11 eV, and the defect's structures were given the same moves beforehand. The valence-band top is the perfect cell's highest level, moved by r²SCAN's step from its k-point to the true top. The gap of 2.40 eV is HSE06's by our DFT code on r²SCAN's structure, plus the 0.08 eV by which relaxing widened it at the cell's k-point. These values leave out spin–orbit coupling, which hardly changes the ground state's gap.", "With r²SCAN+rVV10, VASP also relaxed the states that are stable or nearly so in a larger supercell, of 108 atoms whose images lie 14.0 Å apart, and corrected them likewise. That changed their energies by +0.06 eV at +1 and +0.09 eV at 0. HSE06 wasn't run in that cell, and its energies at those charges are given the same changes.", "As the Fermi level rises through the gap, the defect's charge seems to go from +1 to −1. (+1/−1) isn't settled: at a charge of 0, the study in r²SCAN, with self-interaction taken out, traps its electron, and the hybrid binds it less than that study does, and by under 0.6 eV if at all, starting from a structure from that study. Whatever that state's energy, the charges +1 and −1 cross 2.22 eV above the valence-band top and 0.18 eV below the conduction-band bottom, so the donor level is at least that deep. The charge of −1 may not be stable at all, since the state at a charge of 0 may lie lower.", "Counting from the valence-band top, the study from r²SCAN+rVV10's energies, in HSE06's gap of 2.32 eV on r²SCAN's structure, has (+1/0) at 1.96 eV. That study's energy at a charge of 0 isn't plain r²SCAN's, whose self-interaction tends to spread a carrier. The trapped electron's energy is taken from its orbital, as calculated in the same structure without that carrier. Not all of that study's levels are settled.", "At a charge of +1, it has 1 S at 1.38 Å. At a charge of −1, it has 1 S at 1.37 Å.", "The defect's own relaxation in HSE06 gained 0.03 eV at +1 and 0.06 eV at −1. With self-interaction taken out, the study in r²SCAN traps an electron 0.36 eV from the conduction-band bottom, at a charge of 0. Methods can differ by half an eV or more on such a carrier, even on one structure.", "From H₂ gas at 1000 K and 1 bar, whatever else that would form, H⁺ costs −0.47 eV with the Fermi level at the valence-band top.", "These further numbers aren't settled. A state at a charge of 0 isn't counted, since a carrier is bound less than in r²SCAN with its self-interaction taken out. If it is counted, then by HSE06's own states, at +1, 0 and −1, the metastable (+1/0) lies 0.16 eV below the conduction-band bottom.", "No starting structure put a second electron into the first one's distortion, so a state with two may lie lower than any here, which would deepen its level or add one."]}, "run_times": {"this_property": ["Our DFT code, r²SCAN single point, 2 runs (3 atoms): 4 s (196 k-points) and 5 s (700 k-points) on 4 vCPUs (AMD EPYC).", "Our DFT code, r²SCAN single point with band energies, 4 runs (3 atoms): from 3 s (196 k-points, bands at 32 k-points) to 4 s (288 k-points, bands at 4 k-points) on 4 vCPUs (AMD EPYC), summing to 15 s.", "Our DFT code, HSE06 single point with band energies (3 atoms, 196 k-points, bands at 6 k-points): 25 s on 16 vCPUs (AMD EPYC).", "Our DFT code, r²SCAN DFPT Γ-point phonons, permittivity and Born charges with their ground state (3 atoms, 243 k-points, 243-point k-mesh for the density and further k-points of its own for the field's response): 14 s on 4 vCPUs (AMD EPYC).", "pydefect, finite-size charge corrections, 22 runs: 2 to 3 s each on 4 vCPUs, summing to 51 s.", "Its runs, timed or not, include those on the perfect crystal, and the semilocal search for the defect's structures."]}}